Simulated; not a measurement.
{"formula": "CsPbHgBr5", "space_group": "C2/c", "property": "electric field gradients and quadrupole couplings", "method": {"name": "r²SCAN+rVV10", "program": "dft", "known_error": "These runs use's own PAW data, which differ from the ground state's."}, "notes": ["The gradients are for atoms at rest. Vzz is the tensor's principal value of largest size. A coupling is the size of eQVzz/h, for the isotope's tabulated quadrupole moment Q (Stone, IAEA, INDC(NDS)-0833, 2021). A site's number counts its element's sites in the structure's order.", "Spin–orbit coupling is left out, which can move the gradients at and beside Pb and Hg. In our tests it moved some heavy elements' by next to nothing, and Bi's in Bi₂Se₃ by over half.", "We haven't compared a gradient at Pb and Hg with measurement, so the known error doesn't cover it.", "The remaining notes are on the crystal's structure and ground state.", "Without spin–orbit coupling, the gap in r²SCAN+rVV10 of a halide of Tl or Pb is typically about 10% too narrow.", "With spin–orbit coupling a gap in r²SCAN+rVV10 is usually too narrow, so it needn't be nearer the real one than the gap without."], "structure": {"cell": {"a": 9.662, "b": 13.132, "c": 10.587, "beta": 112.17}, "sites": [["Cs", "4e", 0, 0.359, 0.25], ["Pb", "4a", 0, 0, 0], ["Hg", "4e", 0, 0.6868, 0.25], ["Br", "4e", 0, 0.0918, 0.25], ["Br", "8f", 0.1199, 0.2129, 0.6025], ["Br", "8f", 0.1845, 0.4245, 0.9579]], "relaxed_in": "r²SCAN+rVV10", "starting_structure": "a calculated one from the Alexandria database"}, "values": {"sites": {"Cs": {"Vzz_1e21_V_per_m2": 5.69, "asymmetry": 0.01, "isotope": "133Cs", "quadrupole_coupling_size_MHz": 0.472, "highest_NQR_line_MHz": 0.101}, "Pb": {"Vzz_1e21_V_per_m2": -20.5, "asymmetry": 0.14}, "Hg": {"Vzz_1e21_V_per_m2": -11.6, "asymmetry": 0.11, "Vzz_axis": "along c", "isotope": "201Hg", "quadrupole_coupling_size_MHz": 108, "highest_NQR_line_MHz": 54.1}, "Br1": {"Vzz_1e21_V_per_m2": 14.5, "asymmetry": 0.56, "isotope": "79Br", "quadrupole_coupling_size_MHz": 109, "highest_NQR_line_MHz": 57.0}, "Br2": {"Vzz_1e21_V_per_m2": 28.4, "asymmetry": 0.45, "isotope": "79Br", "quadrupole_coupling_size_MHz": 212, "highest_NQR_line_MHz": 109}, "Br3": {"Vzz_1e21_V_per_m2": 27.9, "asymmetry": 0.38, "isotope": "79Br", "quadrupole_coupling_size_MHz": 208, "highest_NQR_line_MHz": 106}}}, "ground_state": {"method": "r²SCAN+rVV10", "program": "dft", "energy_above_hull_meV_per_atom": 62, "magnetic_order": "none"}, "run_times": {"this_property": ["r²SCAN+rVV10 single point with electric field gradients (16 atoms, 63 k-points): 64 s on 4 vCPUs (Intel Xeon)."]}}